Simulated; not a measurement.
{"material": "amorphous Al₃₂Ta₇Te₆₁ oxide", "nominal_atomic_percent": {"Al": 11.13, "O": 65.22, "Ta": 2.43, "Te": 21.22}, "how_its_cells_were_made": "The learned potential PET-MAD-S 1.6 cooled 6 melts of about 102 atoms (starting temperature 3200 to 4000 K) at 70 to 89 K/ps, with its pressure corrected to DFT's, to 45% of their starting temperature, and then to 300 K in a few ps. VASP, in r²SCAN+rVV10 without spin, then relaxed each glass's atoms and volume at 0 K. Springs kept the hot anions from pairing. So fast a quench leaves more disorder than a real glass has, and the composition may really crystallise or unmix.", "cell": "Number 1 of 6. One cell's values scatter about the glass's.", "atoms_in_the_cell": {"Al": 11, "O": 66, "Ta": 3, "Te": 21}, "structure": {"method": "A learned potential's quench, last relaxed in r²SCAN+rVV10 by our DFT code.", "cubic_cell_side_angstrom": 11.456, "positions_angstrom": {"Al": [[2.43, 5.6, 3.99], [10.13, 4.68, 9.76], [3.66, 0.25, 3.91], [10.43, 10.12, 8.72], [3.27, 9.06, 1.1], [10.12, 7.62, 6.47], [10.89, 3.04, 0.44], [0.5, 2.41, 9.1], [7.76, 5.54, 5.61], [5.09, 3.81, 1.27], [9.6, 9.74, 3.96]], "O": [[9.4, 2.74, 1.58], [3.63, 10.38, 11.41], [3.7, 2.96, 0.65], [8.38, 7.07, 6.66], [6.72, 2.03, 4.42], [7.98, 2.24, 9.2], [1.77, 9.42, 1.99], [7.63, 4.12, 6.68], [11.27, 6.26, 6.52], [10.11, 11.37, 4.5], [10.27, 10.73, 7.05], [10.1, 6.4, 9.97], [10.42, 1.46, 10.92], [7.95, 9.97, 3.46], [9.38, 5.45, 4.82], [6.07, 6.16, 6.09], [2.46, 4.36, 2.75], [4.79, 5.51, 0.96], [0.57, 7.22, 0.25], [4.91, 3.21, 2.9], [6.68, 3.36, 0.7], [9.09, 3.96, 10.97], [6.35, 7.82, 3.83], [1.91, 8.09, 6.15], [6.47, 7.49, 8.84], [9.28, 7.15, 1.23], [1.55, 1.17, 9.85], [10.87, 4.87, 1.2], [10.49, 9.12, 10.46], [4.43, 0.92, 5.48], [6.92, 8.34, 1.14], [10.56, 9.41, 2.46], [4.31, 4.01, 7.46], [7.02, 4.74, 4.07], [1.62, 3.31, 8.02], [0.95, 2.52, 1.23], [2.44, 1.62, 3.83], [3.34, 7.68, 0.02], [5.47, 10.95, 3.8], [10.62, 1.87, 8.02], [7.35, 5.9, 11.26], [0.06, 3.7, 10.25], [9.05, 11.05, 9.37], [4.51, 9.02, 2.3], [3.93, 1.55, 8.27], [3.7, 0.65, 2.07], [9.74, 4.29, 8.14], [1.85, 0.69, 7.17], [3.95, 6.82, 7.41], [2.24, 5.23, 5.78], [4.34, 5.63, 4.18], [3.84, 5.53, 9.74], [10.4, 8.37, 8.09], [9.07, 1.66, 6.08], [6.55, 1.73, 7.2], [10.63, 2.74, 4.05], [9.16, 10.8, 0.68], [5.93, 0.29, 9.64], [0.76, 10.2, 8.92], [6.0, 8.88, 6.35], [6.21, 10.92, 1.18], [10.95, 0.69, 2.23], [0.49, 5.48, 3.93], [10.1, 8.54, 5.05], [2.45, 7.31, 3.45], [2.91, 10.16, 4.4]], "Ta": [[2.52, 2.59, 2.18], [6.31, 9.48, 2.62], [8.68, 2.84, 7.56]], "Te": [[11.02, 10.62, 1.1], [1.6, 8.96, 3.88], [4.74, 0.37, 0.46], [3.2, 5.83, 0.05], [5.8, 1.98, 8.93], [5.53, 3.75, 4.59], [8.03, 7.65, 11.29], [11.01, 4.66, 5.29], [8.67, 0.73, 10.78], [7.34, 8.51, 7.56], [9.5, 1.55, 3.21], [2.31, 11.26, 8.81], [1.92, 6.53, 7.11], [0.01, 7.68, 9.79], [11.06, 6.6, 1.77], [2.93, 2.54, 6.94], [5.12, 5.57, 8.22], [4.97, 7.35, 5.02], [6.27, 0.46, 5.37], [8.18, 4.44, 1.07], [10.82, 0.81, 6.21]]}}, "density": {"method": "The volume that VASP's r²SCAN+rVV10 gave after the learned potential's quench.", "known_error": "It was 4% from the measured density (root mean square) in 45 oxide glasses and dense films.", "g_per_cm3": 5.05}, "thermal_conductivity": {"method": "Calculated by the harmonic theory of Allen and Feldman, in r²SCAN+rVV10 without spin, by our plane-wave PAW DFT code. That relaxed the cell's atoms again at its volume, to 0.003 eV/Å, and found its force constants by perturbation theory, at 500 eV and Γ. They were interpolated to 4×4×4 wavevectors, with the long-ranged forces of the Born charges. A mode's diffusivity sums its couplings to the others by the heat flux, and we gave that sum's delta function a Gaussian's standard deviation of 1.1 meV, which is four spacings of the lower half of the modes. The modes have Bose–Einstein statistics, and the structure is frozen at every temperature. Anharmonicity, the long free paths of sound waves, any electrons' heat and a film's interfaces are left out.", "known_error": "It usually reads low, and it failed its check on films. For about 55 bulk oxide glasses at room temperature, it gave a median 0.8 of the measured value, and 0.65 to 1.1 for eight in ten. About a quarter of those were measured as diffusivities, which we multiplied by our own heat capacities. For 19 oxide and nitride films the median was 0.8 too, but that range was 0.5 to 1.6, and it predicted the changes between one laboratory's films no better than assuming none. In–Zn and In–Ga–Zn oxides read 0.45 to 0.75, and no oxide of Hf or Zr could be checked. Other temperatures are nearly unchecked, and the cold values can be much lower still, as Si₃N₄'s was at 100 K.", "at_300_k_w_per_m_k": 0.542, "along_x_y_and_z_at_300_k_w_per_m_k": [0.531, 0.566, 0.53], "by_temperature_w_per_m_k": {"100 K": 0.298, "150 K": 0.393, "200 K": 0.46, "250 K": 0.507, "300 K": 0.542, "400 K": 0.588, "500 K": 0.614, "600 K": 0.631}}, "dielectric_response": {"method": "Perturbation theory in r²SCAN+rVV10 by our DFT code, on a shifted 2×2×2 mesh, with the ions' part from the harmonic modes at Γ. One soft mode can dominate that part in a cell.", "known_error": "These weren't themselves checked against measurements. In 356 oxide cells both constants were a median 2% above those of a method in VASP, whose static constant erred by about 25% against measured oxides. That one was 1.6 to 1.8 times too high for five of nine films with much La or Zr, and only 0.4 to 0.6 of the four highest measured constants, those of Nb₂O₅, SrTa₂O₆, LaLuO₃ and a bismuth borate.", "electronic_dielectric_constant": 3.85, "static_dielectric_constant": 17.3, "mean_born_charges_e": {"Al": 3.13, "O": -2.05, "Ta": 5.65, "Te": 3.99}}, "run_times": ["r²SCAN+rVV10 relaxation, perturbation theory with a field and Allen–Feldman sums in our DFT code (101 atoms): 721 s on 16 vCPUs (AMD EPYC)."]}